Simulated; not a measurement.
{"formula": "Cd3Mn2Te5", "space_group": "I-4m2", "property": "magnetic ground state among collinear orders", "method": {"name": "r²SCAN+rVV10", "program": "dft", "known_error": "On insulators without a U in our tests, it told rightly whether a magnet has a net moment or is an antiferromagnet in 124 of 135, missed measured ordered moments by 0.4 μB on average, and gave an order to 9 of 22 that really have none. Its competing phases and elements may have used any of our builds. Put on one zero, their energies agreed within 0.13 meV per atom in nine of ten, but about one magnetic run in fifty ended in another state."}, "notes": ["The moments are spins alone, and a site's is that within a sphere whose radius is about 0.4 of its atom's shortest bond.", "The values with spin–orbit coupling rest on a further run, with no atom moved and the spins started along c. All the others leave it out.", "Without a U, the gap in r²SCAN+rVV10 of a compound with moments on an open d shell can be several times too narrow.", "With spin–orbit coupling a gap in r²SCAN+rVV10 is usually too narrow, so it needn't be nearer the real one than the gap without."], "caution": "Some of these results are doubtful; see the notes after them.", "structure": {"cell": {"a": 4.543, "c": 32.017}, "sites": [["Cd", "2a", 0, 0, 0], ["Cd", "4e", 0, 0, 0.1981], ["Mn", "4e", 0, 0, 0.401], ["Te", "2c", 0, 0.5, 0.25], ["Te", "4f", 0, 0.5, 0.0522], ["Te", "4f", 0, 0.5, 0.6459]], "relaxed_in": "r²SCAN+rVV10", "starting_structure": "a calculated one, made by putting other elements into a structure from the Materials Project or the Crystallography Open Database and relaxing it with the learned potential PET-OMat"}, "values": {"magnetic_order": "antiferromagnetic", "kind_of_order_is_decided_in_this_method": true, "net_moment_μB_per_formula_unit": 0.0, "site_moments_μB": {"Mn": [4.34, -4.34]}, "with_spin_orbit": {"sizes_of_spin_moments_μB": {"Mn": 4.34}}, "without_it_on_the_same_k_points": {"sizes_of_spin_moments_μB": {"Mn": 4.34}}, "list_of_orders": [{"order": "the ground state's order (spins opposed in all of the Mn–Mn pairs at 4.56 Å and all at 6.36 Å)", "energy_meV_per_magnetic_atom": -56}, {"order": "spins opposed in all of the Mn–Mn pairs at 4.56 Å and none at 6.36 Å", "energy_meV_per_magnetic_atom": -54}, {"order": "spins opposed in half of the Mn–Mn pairs at 4.56 Å and none at 6.36 Å", "energy_meV_per_magnetic_atom": -31}, {"order": "spins opposed in half of the Mn–Mn pairs at 4.56 Å and half at 6.36 Å", "energy_meV_per_magnetic_atom": -30}, {"order": "parallel spins", "energy_meV_per_magnetic_atom": 0}]}, "ground_state": {"method": "r²SCAN+rVV10", "program": "dft", "energy_above_hull_meV_per_atom": 12}, "notes_on_the_results": {"notes": ["By their coarse meshes of k-points, the list's energies can be several meV off.", "Spins are opposed in all of the Mn–Mn pairs at 4.54 Å and in all at 6.34 Å.", "This is the lowest state found from ten collinear starts. The list's distances and energies, per Mn, are from rougher runs with fewer k-points, on the structure relaxed from parallel spins. With the two compared states relaxed and with the full k-points, this state lies 58 meV per Mn below parallel spins. The list leaves out further states, from −28 up.", "The ground state's band edges weren't searched for again with spin–orbit coupling, so its gap with that may be too wide."]}}